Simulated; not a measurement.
{"formula": "BaLa2ZnS5", "space_group": "I4/mcm", "property": "lattice thermal conductivity", "of": {"temperature_K": 600}, "method": {"name": "the phonons' Boltzmann equation with three-phonon, four-phonon and isotope scattering, and wave-like tunnelling between branches, on forces from r²SCAN", "program": "The DFT code, phono3py 4.13 and FourPhonon 1.3, with our own scripts for the force constants", "known_error": "In our test of r²SCAN near 300 K on 7 crystals with such strongly damped phonons, it was typically a factor of 1.4 from the measured value, and mostly too low."}, "notes": ["The conductivity is a mean over directions, for the perfect lattice as it is at 0 K, whether or not that survives to this temperature.", "The force constants were fitted to the forces in 66 randomly displaced supercells, with Born charges found by perturbation theory with r²SCAN.", "The strongest bonds set the cubic forces' share, which says little of a loosely held atom.", "The carriers' medians are weighted by the heat that each mode carries, and that of the free path needn't be the product of the other two. These medians follow whichever modes still carry the heat, so more scattering can raise them.", "Branches are counted from the lowest at each wavevector.", "The phonons' mesh has 490 wavevectors, and a listed mode's share of the heat is that of all its equivalent wavevectors together. The modes nearest Γ also stand for the longer waves that the mesh misses, so their shares, and those of the lowest frequencies, depend on the mesh. The four-phonon rates are sampled at random, so the lifetime and share of a mode that is scattered mostly that way can be far off.", "Tunnelling between branches is in the conductivity, and is left out of the shares of the heat and of the medians.", "The grains' walls are taken to scatter every phonon. The values by axis within one grain have the bulk crystal's tunnelling.", "Wavevectors q are in the reciprocal axes of the conventional cell.", "The remaining notes are on the crystal's structure and ground state.", "The gap in r²SCAN is typically 20 to 30% too narrow, by our tests."], "caution": "Some of these results are doubtful; see the notes after them.", "values": {"conductivity_W_per_m_K": 0.81, "conductivity_by_axis_W_per_m_K": {"a": 0.81, "b": 0.81, "c": 0.81}, "isotopically_pure_conductivity_W_per_m_K": 0.81, "conductivity_in_100_nm_grains_W_per_m_K": 0.73, "conductivity_by_axis_within_one_100_nm_grain_W_per_m_K": {"a": 0.73, "b": 0.73, "c": 0.72}, "frequency_below_which_heat_is_carried_in_100_nm_grains_cm-1": {"50%": 45, "90%": 151}, "percent_of_heat_by_the_lowest_three_branches_in_100_nm_grains": 66, "lattice_thermal_diffusivity_mm2_per_s": 0.48, "isochoric_heat_capacity_MJ_per_m3_K": 1.67, "heat_carriers": {"median_free_path_nm": 9.4, "median_speed_km_per_s": 2.4, "median_lifetime_ps": 3.1, "percent_of_heat_capacity_that_carries_half_the_heat": 0.52}, "frequency_below_which_heat_is_carried_cm-1": {"50%": 38, "90%": 138}, "percent_of_heat_by_frequency_cm-1": {"0 to 20": 14, "20 to 40": 38, "40 to 60": 19, "60 to 80": 4, "80 to 100": 8, "100 to 120": 4, "120 to 140": 3, "140 to 160": 3, "160 to 180": 2, "180 to 200": 1, "over 200": 5}, "percent_of_heat_by_branch": {"1": 23, "2": 25, "3": 24, "4": 1, "5": 0, "6": 0, "7 to 54": 27}, "modes_that_carry_the_most_heat": [{"branch": 3, "at": "q = (1/7, 0, 0)", "equivalent_wavevectors": 4, "frequency_cm-1": 27, "speed_km_per_s": 4.4, "lifetime_ps": 9.4, "percent_of_heat": 5.4}, {"branch": 1, "at": "q = (1/7, 0, 1/5)", "equivalent_wavevectors": 8, "frequency_cm-1": 20, "speed_km_per_s": 2.5, "lifetime_ps": 17, "percent_of_heat": 5.0}, {"branch": 2, "at": "q = (1/7, 0, 0)", "equivalent_wavevectors": 4, "frequency_cm-1": 17, "speed_km_per_s": 2.7, "lifetime_ps": 23, "percent_of_heat": 5.0}, {"branch": 3, "at": "q = (0, 0, 1/5)", "equivalent_wavevectors": 2, "frequency_cm-1": 23, "speed_km_per_s": 4.7, "lifetime_ps": 19, "percent_of_heat": 4.8}, {"branch": 3, "at": "q = (1/7, 0, 1/5)", "equivalent_wavevectors": 8, "frequency_cm-1": 35, "speed_km_per_s": 4.3, "lifetime_ps": 4.5, "percent_of_heat": 4.0}, {"branch": 2, "at": "q = (1/7, 0, 1/5)", "equivalent_wavevectors": 8, "frequency_cm-1": 21, "speed_km_per_s": 2.7, "lifetime_ps": 9.7, "percent_of_heat": 3.2}, {"branch": 3, "at": "q = (1/7, 1/7, 1/5)", "equivalent_wavevectors": 8, "frequency_cm-1": 45, "speed_km_per_s": 4.1, "lifetime_ps": 3.0, "percent_of_heat": 2.1}, {"branch": 2, "at": "q = (1/7, 1/7, 1/5)", "equivalent_wavevectors": 8, "frequency_cm-1": 26, "speed_km_per_s": 2.4, "lifetime_ps": 8.3, "percent_of_heat": 2.1}], "heat_capacity_weighted_anharmonic_linewidth_percent_of_frequency": 7.9, "cubic_forces_at_classical_thermal_displacements_percent_of_harmonic": 25, "four_phonon_percent_of_heat_carrying_phonons_scattering": 15, "tunnelling_percent_of_conductivity": 36}, "structure": {"cell": {"a": 8.009, "c": 13.671}, "sites": [["Ba", "4a", 0, 0, 0.25], ["La", "8h", 0.1632, 0.6632, 0], ["Zn", "4b", 0, 0.5, 0.25], ["S", "4c", 0, 0, 0], ["S", "16l", 0.1495, 0.6495, 0.3633]], "relaxed_in": "r²SCAN", "starting_structure": "a measured one from the Crystallography Open Database"}, "ground_state": {"method": "r²SCAN", "program": "dft", "energy_above_hull_meV_per_atom": 0, "magnetic_order": "none"}, "notes_on_the_results": {"notes": ["The conductivity would be 13% higher without four-phonon scattering, and unchanged in the relaxation-time approximation.", "Our own correction for the longest sound waves, which phono3py's mesh samples poorly, gives 10% of the conductivity.", "Tunnelling isn't calculated again for the mean values without four-phonon scattering, with one isotope of each element and in grains, but is held at 0.29 W/(m K).", "By the fitted force constants, the lowest optical mode at Γ is 63 cm⁻¹, with 62% of its kinetic energy on Ba and 35% on La; and the lowest mode of the waves that double the cell, at q = (1/2, 0, 1/2), is 50 cm⁻¹, with 46% of its kinetic energy on Ba, 33% on La and 13% on S.", "At 600 K its phonons are strongly damped. Heat then also shifts their frequencies, which is left out, and can change the value by a third or more.", "A separate calculation of its harmonic spectrum, by frozen waves, found no imaginary mode at its own wavevectors."]}, "run_times": {"this_property": ["Drawing of randomly displaced supercells: 2 s on 4 vCPUs (AMD EPYC).", "r²SCAN single point, 70 runs: from 9 s (54 atoms, 4 k-points) to 86 s (90 atoms, 12 k-points) on 16 vCPUs (AMD EPYC), summing to 26 min.", "r²SCAN DFPT permittivity and Born charges with their ground state (18 atoms, 32 k-points, further k-points of its own for the field's response): 27 s on 16 vCPUs (AMD EPYC).", "phono3py and FourPhonon, phonon Boltzmann transport with three-phonon scattering and randomly sampled four-phonon processes, after a fit of force constants to given forces (18 atoms, 490 three-phonon q-points): 4.5 min on 16 vCPUs (AMD EPYC).", "Together these used 8.2 vCPU-hours."]}}